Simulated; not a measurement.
{"title": "A matched pair for the selective deposition of Ru: RuCp₂, with no inhibitor, on Ru(0001) and on H-terminated cristobalite", "precursor": "RuCp₂ [bis(cyclopentadienyl)ruthenium]", "co-reactant": "H₂ [hydrogen]", "series": ["Selective deposition: each precursor, with no inhibitor, on two surfaces. The first is bare Ru(0001), and the second is α-cristobalite SiO₂(101) with 4.9 Si–H per nm²", "Selective deposition: RuCp₂ [bis(cyclopentadienyl)ruthenium], with no inhibitor, on two surfaces. The first is bare Ru(0001), and the second is each member in turn"], "method": "Plane-wave PAW DFT, on periodic slabs. Learned potentials quenched any glass and proposed the poses and paths, and r²SCAN+rVV10 refined the lowest, so it gives the structures, bond lengths and charges. The other functionals' energies are single points on those structures, with hybrids only where the slab has a gap. A lower pose or path may exist, and only a few sorts of first reaction were searched.", "known_errors": "Such calculations failed our test of whether they predict a measured selectivity. A kinetic rule, which we fixed beforehand, turned their energies into a call of growth on one surface, on the other, or with no selectivity. It was right for 22 of 50 published cases (44%), where always saying “no selectivity” is right for 25. Of the 25 selective cases it got 6 and had 3 backwards, and it called 9 of the other 25 selective. Where all the functionals agreed it was right for 19 of 38. On 24 further cases it got 11, as does that same guess. This tests the slabs, the energies and that rule together, and says nothing of any one energy's accuracy. The simpler comparisons of rates that are given here weren't tested themselves, and neither they nor the methods' agreement should be read as a forecast of whether or where a film grows. Each surface is one small, ideal patch, which is taken to stay as it is. A rate is that of the most reactive site that was found, however scarce, so a face with few such sites can seem as reactive as one with many. Steps, grain boundaries, dirt, later reactions, the precursor's decomposition in the gas and the growth of nuclei are left out, so a ratio of first steps' rates isn't a film's selectivity. This method's transition states missed our check against measurements: r²SCAN+rVV10 put 18 of 19, mostly of small molecules on silicon and metals, lower against the gas than experiments do, and was off by 0.38 eV on average (76% of their mean size, or 3.7 decades in a rate at 250 °C), and rev-vdW-DF2 by 0.30 eV (59%). A second check judged r²SCAN+rVV10's mean errors by pass marks that we fixed beforehand. Its measurements are mostly of small molecules, and its desorptions mostly of weakly bound ones, near 200 K. The 55 free-energy barriers to desorption from metals were 22% off, mostly too high, which passes, but is no better than guessing one value for all (rev-vdW-DF2 was 30% off, mostly too low, and misses). Without Au and Ag r²SCAN+rVV10's error is 32%, which would miss. The 31 on bare oxides and graphite were 18% off, which passes (rev-vdW-DF2 was 29% off, and misses). The 20 prefactors of desorption were 1.5 decades off, mostly too high, which only just passes, but is no better than guessing one value for all. The 16 free-energy barriers to a first reaction on metals were 26% off, mostly too low, which misses (rev-vdW-DF2 was 26% off, mostly too low, and misses). The 14 free-energy barriers to a layer's decomposition on metals were 51% off, mostly too high, which misses, and is no better than guessing one value for all (rev-vdW-DF2 was 50% off, and misses). The worst was four times too high, in a perfect layer that left its fragments no free site, and 3 more layers gave no value. The 10 chances that a precursor reacts at a collision were 4.2 decades off, too high in 8, which misses, and is no better than guessing one value for all (rev-vdW-DF2 was 4.0 decades off, too high in 8, and misses). About half of those references are our estimates from the dose that saturates a face, whereas the calculation is for its best site. The 12 chances that H₂ or CH₄ reacts at a collision with a metal were 1.6 decades off, too high in 12, which passes (rev-vdW-DF2 was 1.0 decades off, too high in 10, and passes). The 43 full layers' densities were 27% off, which misses. On metals the outcome was right for 42 of 43 molecules that react on heating, and 18 of 27 that leave whole, which misses. Another 5 of its slowest cases hadn't ended. No rate was checked for a precursor of Mo, Ru or Hf, on a native oxide, or for any precursor on a layer.", "definitions": "Energies are electronic ones, in eV, with no zero-point term. A binding energy, a top and a reaction energy count from the surface and the molecule apart, and are negative where they lie lower. A reaction's top is its highest saddle, or what stands in for one, and its products may lie higher still. Its barrier is that top above the whole molecule's bound state, as it's given. No barrier was searched between that state and the gas or a path's start, so the desorption barrier is taken as the binding's size. A reaction's values are those of the site where its path was followed, and its product may lie lower at another. A table of the fastest reaction's rates takes each method's own fastest at each temperature. A star marks what is bound to the surface, and ·H a molecule or ligand that has taken up a hydrogen.", "rates": {"about": "Rates are by transition-state theory, from each named method's energies on r²SCAN+rVV10's structures, with a value for each temperature. The spread is the range of the methods' logarithms. rev-vdW-DF2 and optB88-vdW are close kin, so their agreement shows little. Gases are ideal, with their translation, rigid rotation, symmetry number and spin. Calculated vibrations are r²SCAN+rVV10's harmonic ones, of the whole molecule and of the surface's light atoms that it engages. A small imaginary one counts as real, and any under 50 cm⁻¹ is raised to that. Every site is taken to cover 0.2 nm², to match the calculated one, to ignore its neighbours and to trap each molecule that strikes it while it's empty. Desorption follows from that by detailed balance. “At once” marks a constant over kT/h, about 10¹³ s⁻¹, where this theory fails and no spread is given. A reaction's rate is how fast an unreacted site is converted for good, if that were its only reaction. A product can fall back until its by-product leaves, or until a further step uses it up, which is assumed to take a second. Only the time that a site spends unreacted is counted, so a rate can exceed that step's. An H atom that splits off an arriving molecule on a metal is assumed not to return. The rate includes the wait for a molecule, so it can't exceed the collisions, and methods that all reach that limit may still differ on the barrier. Tunnelling, other conformers and a weakly bound molecule's free gliding are left out, so the spread isn't the whole error. These are single steps on an ideal face, and not rates of growth.", "celsius": [150, 250, 350], "pressures_Pa": {"precursor": 10, "co-reactant": 100}}, "surfaces": {"Ru(0001)": {"is": "bare Ru(0001)", "work_function_eV": {"r²SCAN+rVV10": 5.15}}, "H-terminated cristobalite": {"is": "α-cristobalite SiO₂(101) with 4.9 Si–H per nm²", "slab's_band_edges_from_the_vacuum_eV": {"r²SCAN+rVV10": {"highest_filled": -8.14, "lowest_empty": -0.74}, "HSE06-D3(BJ)": {"highest_filled": -8.93, "lowest_empty": -0.38}}}}, "precursor_on_the_clean_surfaces": {"Ru(0001)": {"cell": "1.01 nm², 64 atoms before the gas, 3×3 k-points and 510 eV", "doubts": ["Some of these results are doubtful; see the notes after them."], "whole_molecule": {"held_by": "3 bonds between its Ru and the face's Ru and 6 bonds between its C and the face's Ru", "shortest_distances_Å": {"its Ru to the face's Ru": 2.47, "its C to the face's Ru": 2.13}, "its_most_stretched_bond": "Ru–C, by 111%", "bader_charge_of_the_bound_molecule_e": -0.47, "binding_energy_eV": {"r²SCAN+rVV10": -2.71, "rev-vdW-DF2": -2.33, "optB88-vdW": -2.21, "spread": "0.50 eV (18%)"}, "vibrations": "calculated"}, "fastest_reaction_by_r²SCAN+rVV10_at_250_C": {"equation": "RuCp₂ → C₁₀H₉Ru* + H*, by C–H scission", "doubts": ["Some of these results are doubtful; see the notes after them."], "sort": "scission of one of its C–H bonds", "lengths_at_its_top_Å": {"C–H, parting": 1.55}, "bader_charge_of_the_gas's_atoms_at_its_end_e": -0.76, "vibrations": "calculated", "log10_prefactor_per_second_at_250_C": 12.5, "notes_on_the_results": {"doubts": ["By r²SCAN+rVV10 at 250 °C its H could return within a second, so its rate holds only if that H is carried off."]}}, "log10_rate_of_the_fastest_reaction_per_site_per_second": {"r²SCAN+rVV10": [4.2, 4.2, 4.1], "rev-vdW-DF2": [4.2, 4.2, 4.1], "optB88-vdW": [4.2, 4.2, 4.1], "spread": [0.0, 0.0, 0.0]}, "notes_on_the_results": {"doubts": ["The bound molecule comes within 2.9 Å of its periodic image, so its energy includes that contact.", "The bound molecule has a bond far longer than in the gas (Ru–C, by 111%), so it's only loosely called whole. Its binding, and the barriers that count from it, are those of a molecule that has already opened or partly come apart."]}}, "H-terminated cristobalite": {"cell": "1.63 nm², 104 atoms before the gas, 1×1 k-points and 540 eV", "whole_molecule": {"held_by": "no bond or hydrogen bond, going by distances", "shortest_distances_Å": {"its H to the face's Si": 3.06}, "bader_charge_of_the_bound_molecule_e": 0.0, "binding_energy_eV": {"r²SCAN+rVV10": -0.48, "rev-vdW-DF2": -0.42, "optB88-vdW": -0.6, "HSE06-D3(BJ)": -0.58, "ωB97M-V": -0.56, "spread": "0.18 eV (38%)"}, "vibrations": "calculated", "desorption": {"log10_prefactor_per_second_at_250_C": 16.3, "log10_rate_constant_per_second": {"r²SCAN+rVV10": [11.9, 12.7, "at once"], "rev-vdW-DF2": [12.6, "at once", "at once"], "optB88-vdW": [10.4, 11.6, 12.3], "HSE06-D3(BJ)": [10.7, 11.8, 12.5], "ωB97M-V": [11.0, 12.0, 12.7], "spread": [2.2, null, null]}}}, "fastest_reaction_by_r²SCAN+rVV10_at_250_C": {"equation": "Si–H* + RuCp₂ → Si–Ru(C₅H₅)* + CpH", "sort": "exchange of its C₅H₅ with the face's Si–H", "lengths_at_its_top_Å": {"Si–H, parting": 1.5, "H–C, forming": 2.73, "Ru–Si, forming": 3.48}, "reaction_energy_with_the_by_product_in_the_gas_eV": {"r²SCAN+rVV10": 2.45, "rev-vdW-DF2": 2.39, "optB88-vdW": 2.21, "HSE06-D3(BJ)": 2.4, "ωB97M-V": 2.34, "spread": "0.24 eV (10%)"}, "desorption_barrier_of_the_by_product_eV": {"r²SCAN+rVV10": 1.12, "rev-vdW-DF2": 1.01, "optB88-vdW": 1.07, "HSE06-D3(BJ)": 1.05, "ωB97M-V": 0.9, "spread": "0.22 eV (20%)"}, "vibrations": "calculated", "log10_prefactor_per_second_at_250_C": 13.5}, "log10_rate_of_the_fastest_reaction_per_site_per_second": {"r²SCAN+rVV10": [-24.2, -18.7, -15.2], "rev-vdW-DF2": [-23.5, -18.2, -14.8], "optB88-vdW": [-21.5, -16.4, -13.1], "HSE06-D3(BJ)": [-23.7, -18.3, -14.9], "ωB97M-V": [-25.3, -20.3, -16.8], "spread": [3.8, 3.9, 3.7]}}}, "co_reactant_on_the_clean_surface": {"Ru(0001)": {"cell": "1.01 nm², 64 atoms before the gas, 3×3 k-points and 510 eV", "doubts": ["Some of these results are doubtful; see the notes after them."], "whole_molecule": {"held_by": "2 bonds between its H and the face's Ru", "shortest_distances_Å": {"its H to the face's Ru": 1.7}, "its_most_stretched_bond": "H–H, by 28%", "bader_charge_of_the_bound_molecule_e": -0.07, "binding_energy_eV": {"r²SCAN+rVV10": -0.68, "rev-vdW-DF2": -0.51, "optB88-vdW": -0.43, "spread": "0.25 eV (37%)"}, "vibrations": "calculated", "desorption": {"log10_prefactor_per_second_at_250_C": 14.7, "log10_rate_constant_per_second": {"r²SCAN+rVV10": [7.1, 8.5, 9.5], "rev-vdW-DF2": [9.1, 10.2, 10.9], "optB88-vdW": [10.1, 11.0, 11.6], "spread": [3.0, 2.5, 2.1]}}}, "fastest_reaction_by_r²SCAN+rVV10_at_250_C": {"equation": "H₂ → H* + H*", "doubts": ["Some of these results are doubtful; see the notes after them."], "sort": "scission of its H–H bond", "lengths_at_its_top_Å": {"H–H, parting": 1.17}, "bader_charge_of_the_gas's_atoms_at_its_end_e": -0.56, "barrier_eV": {"r²SCAN+rVV10": 0.02, "rev-vdW-DF2": 0.03, "optB88-vdW": 0.04, "spread": "0.02 eV"}, "top_eV": {"r²SCAN+rVV10": -0.66, "rev-vdW-DF2": -0.48, "optB88-vdW": -0.38, "spread": "0.28 eV (42%)"}, "reaction_energy_eV": {"r²SCAN+rVV10": -1.38, "rev-vdW-DF2": -1.17, "optB88-vdW": -1.04, "spread": "0.34 eV (25%)"}, "vibrations": "calculated", "notes_on_the_results": {"doubts": ["By r²SCAN+rVV10 at 250 °C its H could return within a second, so its rate holds only if that H is carried off."]}}, "log10_rate_of_the_fastest_reaction_per_site_per_second": {"r²SCAN+rVV10": [6.3, 6.2, 6.2], "rev-vdW-DF2": [6.3, 6.2, 6.2], "optB88-vdW": [6.3, 6.2, 6.2], "spread": [0.0, 0.0, 0.0]}, "notes_on_the_results": {"doubts": ["The bound molecule has a bond far longer than in the gas (H–H, by 28%), so it's only loosely called whole."]}}}, "comparison": {"about": "These are calculated steps on ideal slabs, and no forecast of whether or where a film grows, even where the methods agree. A rule that we built on such steps called 22 of 50 published cases of selective deposition rightly (44%), where always saying “no selectivity” gets 25. What follows comes from the same states as the rates above. The precursor's uptake is how often an empty site gains it for at least a second. Where the bound molecule stays that long, every collision is assumed to count, less any that a calculated saddle before that state turns back. Otherwise it's the collisions times the chance of its likeliest reaction that leaves its central atom there. It has a range where a product can fall back or carry that atom off, or where the whole molecule, if it ignored its neighbours, would fill most sites but leaves within a second, as the further step that uses that state up takes a second or no time. Where r²SCAN+rVV10 has a by-product leave within that second, its calculated exit is the further step, and gives no range.", "log10_of_the_precursor's_uptake_on_Ru(0001)_over_that_on_H-terminated cristobalite": {"r²SCAN+rVV10": [28.4, 22.9, 19.3], "rev-vdW-DF2": [27.7, 22.3, 18.9], "optB88-vdW": [25.7, 20.6, 17.2], "spread": [2.7, 2.3, 2.1]}, "at_250_C": "By r²SCAN+rVV10, on Ru(0001) the precursor binds by 2.7 eV and stays, and is assumed to be taken up at every collision, which is an upper limit, as any barrier on its way in is left out. On Ru(0001) its bound state already has a bond far longer than in the gas, and so is partly reacted. On H-terminated cristobalite the precursor is taken up by reacting (Si–H* + RuCp₂ → Si–Ru(C₅H₅)* + CpH), at under 10^-10 s⁻¹. Its calculated uptake is at least tenfold faster on Ru(0001) by all 3 methods."}}